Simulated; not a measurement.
{"formula": "HfIrPdZn", "space_group": "F-43m", "property": "Mössbauer parameters", "of": {"nucleus": "193Ir"}, "method": {"name": "r²SCAN", "program": "dft", "known_error": "In our tests its isomer shifts missed 7 measured ones by 0.12 mm/s on average, of a range of 2.5, but none was in an alloy."}, "notes": ["The parameters are for atoms at rest. They are calculated with harder PAW data than usual. Velocities are for the γ ray of 73 keV.", "The isomer shift is against Ir metal, from the density at the nucleus by a straight line that is fitted to the measured shifts of 7 sites. So few sites make the known error itself unsure, and five of them are complex ions, which we calculated in salts of our own choice.", "The values leave out spin–orbit coupling."], "values": {"sites": {"Ir": {"isomer_shift_mm_per_s": 1.04, "quadrupole_splitting_mm_per_s": 0}}}, "structure": {"cell": {"a": 6.316}, "sites": [["Hf", "4a", 0, 0, 0], ["Ir", "4c", 0.25, 0.25, 0.25], ["Pd", "4d", 0.75, 0.75, 0.75], ["Zn", "4b", 0.5, 0.5, 0.5]], "relaxed_in": "r²SCAN", "starting_structure": "a calculated one from the Alexandria database"}, "ground_state": {"method": "r²SCAN", "program": "dft", "energy_above_hull_meV_per_atom": 80, "magnetic_order": "none"}, "notes_on_the_results": {"notes": ["By Löwdin's projections, Ir's d orbitals hold 8.21 electrons. These counts move charge from anions to cations, so they compare only between sites with like neighbours, and to about 0.03 electron."]}, "run_times": {"this_property": ["r²SCAN single point with electric field gradients, 2 runs (4 atoms, 800 eV cutoff): 97 s (18×18×18 k-mesh) and 3.7 min (25×25×25 k-mesh) on 4 vCPUs (Intel Xeon).", "r²SCAN single point (4 atoms, 15×15×15 k-mesh): 33 s on 4 vCPUs (Intel Xeon).", "Together these used 23 vCPU-minutes."]}}